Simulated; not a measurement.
{"formula": "LaAuSe", "space_group": "P4/nmm", "property": "plasma frequency and Fermi velocity", "method": {"name": "r²SCAN+rVV10", "program": "The DFT code and BoltzTraP2 26.3.1", "known_error": "In our tests on 28 metals, its plasma frequencies missed the measured ones by 13% in the median and were mostly too high, most of all in the magnets Fe and FeSn, at 1.7 and 2.6 times the measured."}, "notes": ["BoltzTraP2 interpolated the bands from 5566 irreducible k-points. The sums over the Fermi surface are at 300 K, without spin–orbit coupling. The plasma frequency is Drude's, unscreened. All electrons are taken to have one mean free path λ, which isn't calculated. Correlations that make electrons heavier are left out."], "values": {"plasma_frequency_eV": 1.59, "rms_fermi_velocity_1e5_m_per_s": 3.9, "resistivity_times_mean_free_path_1e-16_ohm_m2": 84.7, "lowest_plasma_frequency_eV": 0.91, "highest_plasma_frequency_eV": 1.84, "resistivity_times_mean_free_path_along_best_axis_1e-16_ohm_m2": 66.7, "resistivity_times_mean_free_path_along_worst_axis_1e-16_ohm_m2": 185}, "structure": {"origin_choice": 2, "cell": {"a": 4.221, "c": 8.53}, "sites": [["La", "2c", 0.25, 0.25, 0.2801], ["Au", "2a", 0.75, 0.25, 0], ["Se", "2c", 0.25, 0.25, 0.6412]], "relaxed_in": "r²SCAN+rVV10", "starting_structure": "a calculated one from the Alexandria database"}, "ground_state": {"method": "r²SCAN+rVV10", "program": "dft", "energy_above_hull_meV_per_atom": 66, "magnetic_order": "none"}, "notes_on_the_results": {"notes": ["The plasma frequency is 1.84 eV in the ab plane and 0.91 along c, with a root mean square of 1.59. On their own k-mesh, these sums have 0.16 states per eV and atom at the Fermi level.", "The resistivity times λ is 66.7 × 10⁻¹⁶ Ω m² in the ab plane and 185 along c, with a harmonic mean of 84.7."]}, "run_times": {"this_property": ["r²SCAN+rVV10 single point with band energies, 2 runs (6 atoms, 294 k-points): 15 s (bands at 60 k-points) and 16 s (bands at 135 k-points) on 4 vCPUs (AMD EPYC).", "r²SCAN+rVV10 single point with band energies, 12 runs (6 atoms, 294 k-points): from 9 s (bands at 320 k-points) to 26 s (bands at 1,856 k-points) on 16 vCPUs (AMD EPYC), summing to 3.1 min.", "BoltzTraP2, band interpolation and Boltzmann transport, 5 runs (6 atoms, 4 bands): from 4 s (60 irreducible k-points) to 31 s (2,176 irreducible k-points) on 4 vCPUs (Intel Xeon), summing to 50 s.", "BoltzTraP2, band interpolation and Boltzmann transport (6 atoms, 4 bands, 5,566 irreducible k-points): 2.8 min on 32 vCPUs (AMD EPYC).", "Together these used 2.4 vCPU-hours."]}}